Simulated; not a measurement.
{"formula": "InGa2", "space_group": "Imma", "property": "Bader charges", "method": {"name": "r²SCAN, with Bader's analysis of the density", "program": "our DFT code", "known_error": "In our tests on over 100 crystals, our DFT code's and VASP's mean charges of an element differed by 0.01 e in the median, and by about 0.3 e at most, in perchlorates, where our DFT code's match a calculation with all the electrons."}, "notes": ["A Bader charge is not an oxidation state: in a salt it's usually smaller, and in an alloy it also counts how the atoms share the space.", "Our own script averages the atoms' charges, and gives any maximum of the density on a bond between two like atoms of a non-metal or metalloid to those atoms.", "Electrons between the atoms, as in an electride, count as an atom's unless the density has a maximum there."], "structure": {"cell": {"a": 4.101, "b": 7.87, "c": 7.857}, "sites": [["In", "4e", 0, 0.25, 0.086], ["Ga", "8h", 0, 0.0732, 0.648]], "relaxed_in": "r²SCAN", "starting_structure": "a calculated one from the Alexandria database"}, "values": {"mean_charges_e": {"In": 0.27, "Ga": -0.13}, "mean_basin_volumes_Å3": {"In": 24.0, "Ga": 19.7}}, "ground_state": {"method": "r²SCAN", "program": "our DFT code", "energy_above_hull_meV_per_atom": 60, "magnetic_order": "none"}, "run_times": {"this_property": ["Our DFT code, r²SCAN single point with Bader charges (6 atoms, 768 k-points): 21 s on 4 vCPUs (AMD EPYC)."]}}